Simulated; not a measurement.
{"formula": "SnSi2As4", "space_group": "P-42m", "property": "dielectric response", "method": {"name": "r²SCAN perturbation theory, at 0 K", "program": "dft", "known_error": "In our tests against measurements, in r²SCAN, electronic permittivities were typically 5% off (81 crystals)."}, "notes": ["The values leave out spin–orbit coupling."], "caution": "Some of these results are doubtful; see the notes after them.", "structure": {"cell": {"a": 5.406, "c": 5.717}, "sites": [["Sn", "1a", 0, 0, 0], ["Si", "2f", 0.5, 0, 0.5], ["As", "4n", 0.2889, 0.2889, 0.2479]], "relaxed_in": "r²SCAN", "starting_structure": "a calculated one from the Alexandria database"}, "values": {"static_permittivity": null, "electronic_permittivity": null, "ionic_permittivity": null, "refractive_index": null, "principal_refractive_indices": null, "birefringence": null, "reflectance_below_the_gap": null, "electronic_polarisability_Å3_per_formula_unit": null, "static_permittivity_tensor": null, "electronic_permittivity_tensor": null, "born_charges_e": null, "infrared_active_frequencies_cm-1": null, "permittivity_that_each_adds": null, "other_optical_frequencies_cm-1": null, "highest_polar_longitudinal_frequency_cm-1": null}, "ground_state": {"method": "r²SCAN", "program": "dft", "energy_above_hull_meV_per_atom": 69, "magnetic_order": "none"}, "notes_on_the_results": {"notes": ["The k-mesh may be coarse for the vibrations. It wasn't refined further, since a small error in their forces would change the static permittivity by under 4%.", "The numbers that follow are only as calculated, and are too unsure to count as results. In r²SCAN the gap is only 0.08 eV, under our limit of 0.1 eV, below which the response to a field may not be converged.", "Electronic permittivity ε∞, with the ions held: 15.81 in the plane of a and b and 13.55 along c, with a mean of 15.06. Well below the gap and above the vibrations, the mean gives a refractive index of 3.880, and the birefringence is 0.295, with the lower index for a field along c. The least direct gap is only 0.23 eV in r²SCAN, whose gaps are usually too narrow, so the electronic permittivity and the figures that grow with it may be too large. In our tests r²SCAN's ε∞ was 7% above measurement in GaAs, but 29% in Cu₂O, whose band edge has d states.", "Born charges in e, as means over directions: Sn +2.11 (principal values +1.88, +1.88 and +2.57), Si +1.78 (principal values +1.41, +1.73 and +2.21), As −1.42 (principal values −1.86, −1.61 and −0.79).", "Static permittivity, with the ions free and the cell held: 17.2 in the plane of a and b and 15.5 along c, with a mean of 16.6. Of the 1.57 that the ions add to the mean permittivity, 0.60 comes from the vibration at 308 cm⁻¹ (kinetic energy 82% Si and 18% As), 0.43 from that at 102 cm⁻¹ (63% As and 35% Sn) and 0.16 from that at 230 cm⁻¹ (58% As and 42% Sn). The polar vibrations' mean frequency, weighted by what each adds and taken over inverse squares, is 169 cm⁻¹.", "Optical vibrations at Γ, without the longitudinal shift, in cm⁻¹: 77* (×2), 101, 102*, 126* (×2), 187, 206, 208*, 215, 230* (×2), 308* (×2), 332, 386* (×2), 416*. Those marked * are infrared-active. The lowest optical vibration's kinetic energy is 57% As, 32% Sn and 11% Si, and the highest one's 86% Si and 14% As. With the field that a long polar wave brings, the highest frequency in any direction is 421 cm⁻¹.", "The remaining notes are on the crystal's structure and ground state.", "In r²SCAN, a gap as narrow as this crystal's is often half the real one, or less."]}, "run_times": {"this_property": ["r²SCAN DFPT Γ-point phonons, permittivity and Born charges with their ground state (7 atoms, 250 k-points, further k-points of its own for the field's response): 92 s on 16 vCPUs (Intel Xeon)."]}}